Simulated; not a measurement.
{"property": "the formation energy and dipole of a step, from a vicinal face", "crystal": "NiAl, in the B2 structure", "terrace": "Al-ended (100)", "step": "the step along [011]", "vicinal_face": "(5 -1 1)", "PBEsol_sizes_ang": {"terraces' width": 10.12, "step's period": 4.05, "step's height": 2.86}, "series": ["The step along [011] on Al-ended NiAl(100), by the terraces' width", "The step along [011] between Al-ended (100) terraces, on the (5 -1 1) faces of B2 crystals, by the crystal"], "method": "Plane-wave PAW DFT in VASP 6.6.1, in r²SCAN+rVV10, PBEsol, RPBE and LDA, with the datasets Al and Ni (made for PBE), a cutoff of 400 eV and 0.3 eV of first-order Methfessel–Paxton smearing, from which the energies are extrapolated to none. In rVV10, b is 11.95. PBEsol relaxed the atoms, keeping their symmetry, until no force passed 0.008 eV/Å, with rough real-space projectors and 20 k-points in the whole zone. Each method's energy is a single point on that structure, stretched to the method's own bulk lattice, on 95 k-points in PBEsol and as dense a mesh in the others. Each slab's energy includes a small correction for the truncation of its Ewald sum. The runs have no spin. There is no spin–orbit, zero-point or thermal term. No reconstruction was tried, though some real faces and edges have one.", "definitions": "A vicinal face is a regular staircase of terraces and steps, each one layer high. The step's energy is the face's energy less that of its terraces, for each period or length of step, so it includes the steps' interaction at this spacing. The terraces' part is read from a straight line through the energies of relaxed flat slabs of 3 to 9 layers, whose single points have 1600 k-points, at as many Ni atoms for the area projected on the terrace. That fit, and the mean that gives the terrace's work function, weight the thicker slabs more. The edge can end at different rows of atoms, and 3 such endings are given, from the lowest in PBEsol up. Each is the one that lacks fewest neighbours for its composition, of those in which each of the layer's planes ends in a whole row. Compositions that are off by 1.5 atoms or more in each period weren't tried, nor edges with a singly bonded atom. No edge with partly filled rows or swapped atoms was tried. An edge with more or less Al has an energy that depends on the chemical potentials. It's given midway between the limits that the pure elements set at 0 K, and at each limit, though other compounds may narrow that range. This terrace's planes have each element in turn, and a layer is one of each. Its surface energy is given at the midway potentials too, where its other ending may be the lower. The dipole is the fall in the work function from the flat terrace's, times the face's area for each period of step and the vacuum's permittivity, and is positive with its positive end outward. Each slab was cut from the bulk crystal with a centre of inversion, so that its two faces are alike, and no atom is held. Lengths are in Å, and atoms are listed from the outermost in. Neighbours are those within 2.98 Å as cut. An atom's move and the mean change in its distances to them are from the slab as cut. Its d centre is the mean energy of its filled d states, relative to the Fermi level.", "known_errors": "This method missed our check against 13 measured step energies, some of which are free energies at high temperature. r²SCAN+rVV10's median error was 17% (PBEsol 11%, LDA 14%, RPBE 41%), within our mark of 20%, but only 61% of clearly different pairs came in the right order, where we asked for 80%. Its eight values on Cu, Ag, Pt and Pb were all within 20%, and two on TiN(100) within 31%. On Nb(110) it was five times the measured value, whose surface probably held oxygen. Its dipoles were 28% under the measured one on Cu(111), and 76% under on Pt(111). In PBEsol tests, steps' energies on Cu(111), Cu(100), Ru(0001), Mo(110) and Ir(111) stayed within ±1.5% in slabs 16 to 24 Å thick. Al's were up to 17% higher at 18 Å than at 24 Å with a denser k-mesh and wider smearing, and their dipoles were up to 3.5 times as large, or of the other sign. From 24 to 36 Å, four of Al's then stayed within ±3%, though their dipoles still moved by 10 to 28%. One on Ir(110) varied by ±9% from 18 to 30 Å, one on Pb(100) by ±10% from 18 to 24 Å, and one on Pb(111) by ±13% from 18 to 36 Å. On wide terraces of Cu and Ag, a k-mesh 1.7 times as dense each way moved them by 1 to 3%. Relaxing in each method moved those on Cu, Ru, Mo and TiN(100) by at most 0.5%. None of 13 steps found a lower structure when shaken in a cell twice as long.", "endings": [{"ending": "the first, in which the atom with fewest neighbours is Al, with 7, and each period has 1 fewer Al atom than the crystal and its terraces would have", "step_energy_meV_per_period": {"r²SCAN+rVV10": 454, "PBEsol": 383, "RPBE": 144, "LDA": 429}, "step_energy_meV_per_ang": {"r²SCAN+rVV10": 112.5, "PBEsol": 94.5, "RPBE": 34.8, "LDA": 107.0}, "agreement": "The methods agree on its sign, and their range is 88% of their mean.", "step_energy_at_the_Ni-rich_limit_meV_per_period": {"r²SCAN+rVV10": -235, "PBEsol": -297, "RPBE": -501, "LDA": -280}, "step_energy_at_the_Al-rich_limit_meV_per_period": {"r²SCAN+rVV10": 1143, "PBEsol": 1062, "RPBE": 788, "LDA": 1139}, "changes_in_PBEsol's_energy_per_period_in_numerical_checks": {"a slab about 13 Å thick in place of 18": "+0 meV (0%)", "a k-mesh about 1.25 times as coarse each way": "+3 meV (1%)", "the two flat slabs of the nearest thicknesses in place of the line through all": "+0 meV (0%)"}, "trial_with_spin": "In r²SCAN+rVV10, on the relaxation's k-mesh and begun with 1 μB on each transition-metal atom, the thinner slab kept no moment over 0.05 μB.", "vicinal_face's_surface_energy_J_per_m2": {"r²SCAN+rVV10": 2.446, "PBEsol": 2.238, "RPBE": 1.871, "LDA": 2.307}, "vicinal_face's_work_function_eV": {"r²SCAN+rVV10": 4.22, "PBEsol": 4.18, "RPBE": 4.05, "LDA": 4.32}, "step_dipole_debye_per_period": {"r²SCAN+rVV10": -0.173, "PBEsol": -0.163, "RPBE": -0.171, "LDA": -0.176}, "change_in_PBEsol's_dipole_on_the_thinner_slab": "+0.006 debye (4%)", "in_PBEsol": {"missing_neighbours_per_period_beyond_the_terraces'": 4.0, "fall_in_the_step's_energy_by_relaxation_meV_per_period": 188, "slab": {"face": "(5 -1 1)", "atoms": {"Al": 33, "Ni": 30}, "thickness_in_the_terrace's_layers": 6.0, "cell_ang": [[4.049, 0.0, 0.0], [2.024, 10.519, 0.0], [0.0, 0.0, 29.6]], "upper_face's_atoms_that_lack_neighbours": ["Al at 3.04 4.89 23.49; 7 neighbours; moved by +0.00 +0.02 -0.13; bonds -2.3%", "Al at 1.01 2.96 23.00; 9 neighbours; moved by +0.00 +0.04 -0.07; bonds -0.9%", "Ni at 3.04 7.09 22.60; 8 neighbours; moved by +0.00 -0.12 -0.19; bonds -4.3%; d centre -1.88 eV", "Al at 3.04 0.97 22.46; 9 neighbours; moved by +0.00 -0.01 -0.06; bonds -0.9%", "Ni at 1.01 5.28 22.26; 12 neighbours; moved by +0.00 +0.02 +0.02; bonds -0.7%; d centre -2.30 eV", "Al at 3.04 9.50 22.02; 10 neighbours; moved by +0.00 -0.05 +0.05; bonds +0.1%", "Ni at 3.04 3.27 21.67; 13 neighbours; moved by +0.00 -0.04 -0.01; bonds -0.1%; d centre -2.43 eV", "Al at 5.06 7.62 21.52; 12 neighbours; moved by +0.00 +0.02 +0.10; bonds +0.1%", "Ni at 1.01 1.31 21.20; 13 neighbours; moved by +0.00 -0.06 +0.06; bonds +0.2%; d centre -2.38 eV", "Ni at 5.06 9.93 20.59; 13 neighbours; moved by +0.00 -0.01 +0.01; bonds -0.1%; d centre -2.34 eV"]}}}, {"ending": "the second, in which the atom with fewest neighbours is Al, with 6, and each period has no excess of either element", "step_energy_meV_per_period": {"r²SCAN+rVV10": 442, "PBEsol": 413, "RPBE": 313, "LDA": 403}, "step_energy_meV_per_ang": {"r²SCAN+rVV10": 109.5, "PBEsol": 102.1, "RPBE": 75.9, "LDA": 100.5}, "agreement": "The methods agree on its sign, and their range is 33% of their mean.", "changes_in_PBEsol's_energy_per_period_in_numerical_checks": {"a slab about 13 Å thick in place of 18": "-9 meV (2%)", "a k-mesh about 1.25 times as coarse each way": "+3 meV (1%)", "the two flat slabs of the nearest thicknesses in place of the line through all": "-1 meV (0%)"}, "trial_with_spin": "In r²SCAN+rVV10, on the relaxation's k-mesh and begun with 1 μB on each transition-metal atom, the thinner slab kept no moment over 0.05 μB.", "vicinal_face's_surface_energy_J_per_m2": {"r²SCAN+rVV10": 2.442, "PBEsol": 2.249, "RPBE": 1.933, "LDA": 2.297}, "vicinal_face's_work_function_eV": {"r²SCAN+rVV10": 4.02, "PBEsol": 3.99, "RPBE": 3.9, "LDA": 4.11}, "step_dipole_debye_per_period": {"r²SCAN+rVV10": 0.05, "PBEsol": 0.057, "RPBE": 0.012, "LDA": 0.059}, "change_in_PBEsol's_dipole_on_the_thinner_slab": "+0.001 debye (1%)", "in_PBEsol": {"missing_neighbours_per_period_beyond_the_terraces'": 6.0, "fall_in_the_step's_energy_by_relaxation_meV_per_period": 159, "slab": {"face": "(5 -1 1)", "atoms": {"Al": 34, "Ni": 29}, "thickness_in_the_terrace's_layers": 5.8, "cell_ang": [[4.049, 0.0, 0.0], [2.024, 10.519, 0.0], [0.0, 0.0, 30.2]], "upper_face's_atoms_that_lack_neighbours": ["Al at 2.02 6.11 23.99; 6 neighbours; moved by +0.00 +0.27 -0.20; bonds -1.0%", "Al at 4.05 3.89 23.57; 9 neighbours; moved by +0.00 +0.00 -0.07; bonds -0.1%", "Al at 2.02 2.00 23.04; 9 neighbours; moved by +0.00 +0.05 -0.05; bonds -1.0%", "Ni at 4.05 6.15 22.81; 10 neighbours; moved by +0.00 -0.08 +0.00; bonds -1.9%; d centre -2.53 eV", "Al at 0.00 -0.01 22.51; 9 neighbours; moved by +0.00 -0.01 -0.03; bonds -0.9%", "Ni at 2.02 4.33 22.27; 13 neighbours; moved by +0.00 +0.04 +0.01; bonds -0.2%; d centre -2.42 eV", "Al at 4.05 8.47 22.11; 10 neighbours; moved by +0.00 -0.10 +0.12; bonds +0.9%", "Ni at 4.05 2.30 21.73; 13 neighbours; moved by +0.00 -0.04 +0.02; bonds +0.1%; d centre -2.39 eV", "Al at 2.02 6.62 21.37; 13 neighbours; moved by +0.00 -0.01 -0.06; bonds -0.8%", "Ni at 2.02 0.28 21.30; 13 neighbours; moved by +0.00 -0.10 +0.14; bonds +0.6%; d centre -2.41 eV", "Ni at 2.02 8.96 20.65; 13 neighbours; moved by +0.00 +0.00 +0.04; bonds +0.0%; d centre -2.36 eV"]}}}, {"ending": "the third, in which the atom with fewest neighbours is Al, with 4, and each period has 1 more Al atom than the crystal and its terraces would have", "step_energy_meV_per_period": {"r²SCAN+rVV10": 1351, "PBEsol": 1308, "RPBE": 1170, "LDA": 1303}, "step_energy_meV_per_ang": {"r²SCAN+rVV10": 334.5, "PBEsol": 323.0, "RPBE": 283.7, "LDA": 324.8}, "agreement": "The methods agree on its sign, and their range is 14% of their mean.", "step_energy_at_the_Ni-rich_limit_meV_per_period": {"r²SCAN+rVV10": 2040, "PBEsol": 1987, "RPBE": 1814, "LDA": 2013}, "step_energy_at_the_Al-rich_limit_meV_per_period": {"r²SCAN+rVV10": 663, "PBEsol": 629, "RPBE": 526, "LDA": 594}, "changes_in_PBEsol's_energy_per_period_in_numerical_checks": {"a slab about 13 Å thick in place of 18": "-3 meV (0%)", "a k-mesh about 1.25 times as coarse each way": "+3 meV (0%)", "the two flat slabs of the nearest thicknesses in place of the line through all": "-1 meV (0%)"}, "trial_with_spin": "In r²SCAN+rVV10, on the relaxation's k-mesh and begun with 1 μB on each transition-metal atom, the thinner slab kept up to 0.09 μB on an atom, and changed in energy by -10 meV for each period of step, with its terrace and all that lies beneath.", "vicinal_face's_surface_energy_J_per_m2": {"r²SCAN+rVV10": 2.785, "PBEsol": 2.586, "RPBE": 2.244, "LDA": 2.642}, "vicinal_face's_work_function_eV": {"r²SCAN+rVV10": 4.26, "PBEsol": 4.21, "RPBE": 4.12, "LDA": 4.33}, "step_dipole_debye_per_period": {"r²SCAN+rVV10": -0.224, "PBEsol": -0.195, "RPBE": -0.246, "LDA": -0.185}, "change_in_PBEsol's_dipole_on_the_thinner_slab": "+0.020 debye (10%)", "in_PBEsol": {"missing_neighbours_per_period_beyond_the_terraces'": 12.0, "fall_in_the_step's_energy_by_relaxation_meV_per_period": 115, "slab": {"face": "(5 -1 1)", "atoms": {"Al": 35, "Ni": 28}, "thickness_in_the_terrace's_layers": 5.6, "cell_ang": [[4.049, 0.0, 0.0], [2.024, 10.519, 0.0], [0.0, 0.0, 30.7]], "upper_face's_atoms_that_lack_neighbours": ["Al at 5.06 6.95 24.51; 4 neighbours; moved by +0.00 +0.13 -0.21; bonds -4.2%", "Al at 3.04 5.16 24.07; 8 neighbours; moved by +0.00 +0.29 -0.10; bonds -0.6%", "Al at 1.01 2.94 23.53; 9 neighbours; moved by +0.00 +0.02 -0.08; bonds -0.2%", "Al at 3.04 1.02 23.02; 9 neighbours; moved by +0.00 +0.04 -0.04; bonds -0.7%", "Ni at 1.01 5.22 22.75; 11 neighbours; moved by +0.00 -0.04 -0.04; bonds -1.4%; d centre -2.53 eV", "Al at 3.04 9.41 22.56; 9 neighbours; moved by +0.00 -0.13 +0.05; bonds +0.6%", "Ni at 3.04 3.40 22.33; 13 neighbours; moved by +0.00 +0.09 +0.10; bonds +0.6%; d centre -2.42 eV", "Al at 5.06 7.55 21.92; 11 neighbours; moved by +0.00 -0.04 -0.04; bonds -1.4%", "Ni at 1.01 1.23 21.79; 13 neighbours; moved by +0.00 -0.14 +0.10; bonds +0.9%; d centre -2.42 eV", "Al at 3.04 5.67 21.37; 13 neighbours; moved by +0.00 +0.02 -0.04; bonds -0.4%", "Ni at 5.06 9.90 21.19; 13 neighbours; moved by +0.00 -0.03 +0.06; bonds +0.0%; d centre -2.36 eV", "Ni at 3.04 8.01 20.56; 13 neighbours; moved by +0.00 +0.02 -0.02; bonds -0.3%; d centre -2.42 eV"]}}}], "terrace's_surface_energy_J_per_m2": {"r²SCAN+rVV10": 2.364, "PBEsol": 2.176, "RPBE": 1.891, "LDA": 2.227}, "terrace's_work_function_eV": {"r²SCAN+rVV10": 4.06, "PBEsol": 4.04, "RPBE": 3.91, "LDA": 4.16}, "crystal's_formation_energy_eV_per_formula_unit": {"r²SCAN+rVV10": -1.38, "PBEsol": -1.36, "RPBE": -1.29, "LDA": -1.42}, "bulk_lattices_ang": {"r²SCAN+rVV10": {"a": 2.857}, "PBEsol": {"a": 2.863}, "RPBE": {"a": 2.916}, "LDA": {"a": 2.837}}, "doubts": ["Some of these results are doubtful; see the notes after them."], "notes_on_the_results": {"doubts": ["Of the third ending: In r²SCAN+rVV10, spin lowers the thinner slab by 10 meV for each period of step, so that method's values, which are without spin, aren't of its lowest state. The other methods weren't tried with spin."]}, "run_times": ["r²SCAN+rVV10 fit of a bulk lattice, in VASP, 3 runs (1 to 2 atoms): 113 to 470 s each on 16 vCPUs (AMD EPYC).", "PBEsol fit of a bulk lattice, in VASP, 3 runs (1 to 2 atoms): 15 to 123 s each on 16 vCPUs (AMD EPYC).", "RPBE fit of a bulk lattice, in VASP, 3 runs (1 to 2 atoms): 18 to 62 s each on 16 vCPUs (AMD EPYC, Intel Xeon).", "LDA fit of a bulk lattice, in VASP, 3 runs (1 to 2 atoms): 18 to 122 s each on 16 vCPUs (AMD EPYC).", "PBEsol relaxation of a slab, in VASP, 6 runs (45 to 63 atoms): 308 to 1,155 s each on 32 vCPUs (AMD EPYC).", "r²SCAN+rVV10 single point of a slab, in VASP, 7 runs (45 to 63 atoms): 335 to 5,213 s each on 32 vCPUs (AMD EPYC).", "PBEsol relaxation of a slab, in VASP, 7 runs (7 to 19 atoms): 84 to 650 s each on 16 vCPUs (AMD EPYC, Intel Xeon).", "r²SCAN+rVV10 single point of a slab, in VASP, 7 runs (7 to 19 atoms): 355 to 1,929 s each on 16 vCPUs (AMD EPYC, Intel Xeon).", "PBEsol single point of a slab, in VASP, 9 runs (45 to 63 atoms): 517 to 1,896 s each on 32 vCPUs (AMD EPYC, Intel Xeon).", "PBEsol single point of a slab, in VASP, 7 runs (7 to 19 atoms): 94 to 807 s each on 16 vCPUs (AMD EPYC).", "RPBE single point of a slab, in VASP, 3 runs (63 atoms): 1,636 to 2,062 s each on 32 vCPUs (AMD EPYC).", "RPBE single point of a slab, in VASP, 7 runs (7 to 19 atoms): 76 to 851 s each on 16 vCPUs (AMD EPYC).", "LDA single point of a slab, in VASP, 3 runs (63 atoms): 1,579 to 1,931 s each on 32 vCPUs (AMD EPYC).", "LDA single point of a slab, in VASP, 7 runs (7 to 19 atoms): 82 to 6,481 s each on 16 vCPUs (AMD EPYC)."]}